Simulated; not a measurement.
{"formula": "AuSn5", "space_group": "Cmmm", "property": "orbital make-up of the electronic states", "method": {"name": "r²SCAN, with Löwdin's projections of the states", "program": "our DFT code", "known_error": "In our tests on 61 crystals, our DFT code and VASP agreed within 0.05 eV on a centre and 1 point on a share nine times in ten, but another choice of orbitals often changes a share by 10 to 60% of itself, and typically moves a centre by 0.1 eV, or by 0.3 for an early metal's d and 0.7 for a metal's p."}, "notes": ["Our DFT code projects the states on free atoms' orbitals, made orthogonal by Löwdin's method, and our own script averages over energy, so counts and shares are approximate.", "A shell's centre is the mean energy of the middle 80% of its filled states, over all its element's atoms, and its marks are the means around their 10% and 90% points. Its count includes its share of the bonds, so a formally empty shell has one too.", "Energies are from the Fermi level, and states are counted down to −12 eV, or −17 for Sn 5s and Sn 5p. A shell may have gaps between its marks, so its centre is a mean and needn't be a level. Weight in a distant band can pull a mark far out, and the centre too.", "Densities of states are of both spins, and are converged to about 5%, except beside narrow peaks and in dips. Those at the Fermi level are averaged over about 0.1 eV, so beside a steep edge they take in its tail.", "The rest of the states lies in shells that aren't named, such as most elements' outer s, or in no orbital, as between the atoms. Most metals' empty p shells aren't projected on, so their neighbours' counts and shares take in part of that weight.", "These states are calculated without spin–orbit coupling, which would split Au 5d and Sn 5p.", "The remaining notes are on the crystal's structure and ground state.", "r²SCAN puts grey tin, the reference for Sn, about 0.1 eV per atom too far below white tin, the metal (against the real difference in Mehl et al., arXiv:2010.07168). So a metal's formation energy can be about 0.1 eV too high for each Sn atom, as our fit to measured intermetallics also finds, with a wide scatter. That changes its energy above the hull only where elemental Sn is a competing phase."], "caution": "The crystal's structure or ground state is in some doubt; see the notes after the results.", "values": {"filled_shells": {"Au 5d": {"electrons_per_atom": 9.6, "centre_eV": -4.66, "lower_mark_eV": -5.9, "upper_mark_eV": -3.5}, "Sn 5s": {"electrons_per_atom": 1.7, "centre_eV": -6.61, "lower_mark_eV": -10.0, "upper_mark_eV": -1.9}, "Sn 5p": {"electrons_per_atom": 2.3, "centre_eV": -3.46, "lower_mark_eV": -8.5, "upper_mark_eV": -0.6}}, "states_at_the_fermi_level_per_eV_per_atom": 0.46, "mean_states_per_eV_per_atom_in_ranges_from_the_fermi_level": {"−1.5 to 0 eV": 0.47, "−0.3 to 0 eV": 0.47, "0 to 0.3 eV": 0.47, "0 to 1.5 eV": 0.51}, "shares_at_the_fermi_level_percent": {"Sn 5p": 75, "Sn 5s": 14, "Au 5d": 4, "the rest": 8}, "states_at_the_fermi_level_per_eV_per_atom_of_its_element": {"Au 5d": 0.099, "Sn 5s": 0.076, "Sn 5p": 0.42}}, "structure": {"cell": {"a": 4.821, "b": 16.087, "c": 3.979}, "sites": [["Au", "2a", 0, 0, 0], ["Sn", "2c", 0.5, 0, 0.5], ["Sn", "4i", 0, 0.3154, 0], ["Sn", "4j", 0, 0.1353, 0.5]], "relaxed_in": "r²SCAN", "starting_structure": "a calculated one from the Alexandria database"}, "ground_state": {"method": "r²SCAN", "program": "our DFT code", "energy_above_hull_meV_per_atom": 229, "magnetic_order": "none"}, "notes_on_the_results": {"notes": ["Within 1.5 eV of the Fermi level the density of states, per eV and atom and averaged over about 0.1 eV, is highest (0.56) at +1.25 eV. Within 1.5 eV of the Fermi level it is lowest (0.43) at −1.45 eV.", "The remaining notes are on the crystal's structure and ground state.", "Started from a learned potential's guess instead, DFT relaxes the crystal into another form, with space group Cmmm and 25.46 Å³ per atom, which is 7 meV per atom lower, and which the energy above the hull doesn't count."]}, "run_times": {"this_property": ["Our DFT code, r²SCAN single point with density of states (6 atoms, 576 k-points, 3,332-point k-mesh for the density of states): 41 s on 16 vCPUs (Intel Xeon)."]}}